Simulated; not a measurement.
{"formula": "Mg5CdO6", "space_group": "C2/m", "property": "point defect", "of": {"defect": "Mg vacancy", "site": ["Mg", "4h", 0, 0.1675, 0.5]}, "method": {"name": "r²SCAN supercell at one k-point, searched from several starting structures in PBEsol, corrected for its size, and set against HSE06's band edges", "program": "VASP 6.6.1, with our DFT code for the band edges and the permittivity, and pydefect 0.10.1 for the correction", "known_error": "This sort of defect wasn't checked systematically, but donors' levels deeper than 0.1 eV were 0.4 eV from measured ones on average, and anion vacancies' 0.6 eV, and localised holes were up to 0.8 eV too deep; formation energies were 0.5 eV off for Schottky and Frenkel pairs, nearly all in halides, and a like calculation of neutral oxygen vacancies was 0.8 eV off."}, "notes": ["At a charge of 0 or above, the vacancy's holes can bond the anions around it in many ways. So further starting structures brought those anions together, or moved one towards the empty site. The most promising new structures, if any, were also relaxed in r²SCAN, and count where it finds them clearly lower. A still lower one isn't ruled out.", "The remaining notes are on the crystal's structure and ground state.", "The gap in r²SCAN is typically 20 to 30% too narrow, by our tests."], "caution": "Some of these results are doubtful; see the notes after them.", "values": {"host_band_gap_eV": 4.55, "stable_charges": [0, -1, -2], "further_charges_may_be_stable": true, "transition_levels": [{"charges": "0/-1", "above_valence_band_eV": null, "below_conduction_band_eV": null}, {"charges": "-1/-2", "above_valence_band_eV": 1.21, "below_conduction_band_eV": 3.34, "kind": "hole localised at the defect"}], "formation_energy_with_fermi_level_at_valence_band_top_eV": {"+2": 3.99, "0": null, "-1": 4.18, "-2": 5.39}, "formation_energy_with_fermi_level_in_mid_gap_eV": 0.84, "growth_for_these_energies": {"favours_the_defect": "most", "chemical_potentials_from_elements_at_0_K_eV": {"Mg": -4.85}, "in_equilibrium_with": ["the phases into which the crystal would decompose, in its place", "O₂ gas at 1000 K and 1 bar", "solid MgO from the Materials Project"]}, "opposite_growth": {"chemical_potentials_from_elements_at_0_K_eV": {"Mg": -3.43}, "in_equilibrium_with": ["the phases into which the crystal would decompose, in its place", "elemental Cd", "solid CdO from the Materials Project", "solid MgO from the Materials Project"], "adds_to_formation_energy_eV": 1.41}, "unpaired_electrons": {"-1": 1, "-2": 0}, "capture_of_a_carrier": {"charge_before": -1, "captures": "electron", "zero_phonon_line_eV": 3.34, "relaxation_energy_eV": 1.03, "mean_phonon_energy_meV": 61, "huang_rhys_factor": 16.8, "classical_barrier_to_nonradiative_capture_eV": 1.3, "emission_peak_if_radiative_eV": 2.31, "emission_width_at_300_K_eV": 0.65}}, "structure": {"cell": {"a": 5.284, "b": 9.145, "c": 5.275, "beta": 109.63}, "sites": [["Mg", "2a", 0, 0, 0], ["Mg", "4g", 0, 0.3331, 0], ["Mg", "4h", 0, 0.1675, 0.5], ["Cd", "2d", 0, 0.5, 0.5], ["O", "4i", 0.2371, 0, 0.7657], ["O", "8j", 0.2373, 0.1761, 0.2434]], "relaxed_in": "r²SCAN", "starting_structure": "a calculated one from the Alexandria database"}, "ground_state": {"method": "r²SCAN", "program": "our DFT code", "energy_above_hull_meV_per_atom": 55, "magnetic_order": "none"}, "notes_on_the_results": {"notes": ["Charges from +4 to −2 were calculated, in a supercell of 96 atoms whose images lie 10.6 Å apart. There, at one mean-value k-point, away from Γ, VASP relaxed 44 defect structures with PBEsol, and then, with r²SCAN, the best at each charge that the defect held. A relaxation stops, often at its first step in the second functional, once it is predicted to gain under 4 meV more in the first or 8 meV in the second, and that gain is counted. One that runs out of steps may have up to 50 meV left. The size correction (after Kumagai and Oba) uses a static permittivity of 12.3 to 13.0 by axis. Of three sites it is on the one that is lowest at a charge of −2, by 0.20 and 0.28 eV in PBEsol. Its other charges were started only there, and on another site its levels may differ.", "Aligned by the mean electrostatic potential, HSE06's valence-band top lies 0.81 eV below r²SCAN's, and its conduction-band bottom 0.11 eV above r²SCAN's, whose gap is 3.63 eV with the supercell's settings. Unless it is said below, a deep level stays put while those edges move, so its depth changes by that edge's shift.", "The level (0/−1) isn't given: a further hole may well be held like the one before it, but this method can't show how deeply. At the level (−1/−2) the hole is localised on a single O (one with 1 Cd and 4 Mg neighbours). Its energy is taken from the orbital that it empties, in the distorted cell with that orbital filled, since r²SCAN would spread it out, and moves with the valence-band top from r²SCAN to HSE06.", "At a charge of −2, its 6 nearest O (at first 2.13 to 2.17 Å away) move about 0.2 Å outwards. At a charge of +2, one O atom nearby moves 1.7 Å, into the empty site, and then has 2 O at 1.50 Å. At a charge of −1 the defect has the localised hole. 70% of its orbital is on one O, with 7% on another O nearby. The first O's 4 bonds to Mg, of 2.00 to 2.12 Å, lengthen by between 0.05 and 0.15 Å, and its bond to Cd, of 2.20 Å, lengthens by 0.09 Å.", "At a charge of 0 it or the atoms near it can rearrange, but the best such structure that was found misses being stable by 0.61 eV where it comes nearest: its 6 nearest O (at first 2.13 to 2.17 Å away) move by up to 0.2 Å outwards and 0.5 Å inwards, and two O have formed a bond of 1.54 Å.", "These energies put the crystal 55 meV per atom above its competing phases of other formulas, so it is taken as level with them, which narrows the chemical potentials' range or fixes them.", "At a charge of −1 the defect can capture an electron from the conduction-band bottom, which frees 3.34 eV. The atoms then move, by 1.5 amu^½ Å in mass-weighted distance, and give 1.03 eV to phonons, so the emission peaks at 2.31 eV. Of that relaxation, 0.38 eV is the correction for the cell's size, mostly for the ions' polarisation beyond it. The motion and its forces are only those within the cell. By the forces that set off that motion, the phonons' mean energy is 61 meV, and so the Huang–Rhys factor is 17. That makes the band 0.59 eV wide at half its height in the cold, and 0.65 eV at 300 K. The two states' parabolas cross 1.3 eV up, which is the classical barrier to capture without light. Any error in HSE06's gap passes into these energies. Stiff modes rule the phonons' mean energy, so the Huang–Rhys factor is a lower bound. In our tests in GaN, this method's emission peaks were 0.15 to 0.9 eV too low.", "These further numbers aren't settled. By r²SCAN's own states, at +4, +3, +2, +1, 0, −1 and −2, without the trapped one, (+2/0) lies 0.35 eV above the valence-band top, (0/−2) lies 0.35 eV above the valence-band top and the metastable (0/−1) lies 0.46 eV above the valence-band top. A carrier in a wide orbital is counted from its band edge there, and moves with it from r²SCAN to HSE06. The energy of so spread a hole depends on the cell. At its one k-point, the perfect crystal's highest filled level lies 0.32 eV below the valence-band top.", "Whether the perfect crystal traps a hole as deeply isn't known. Whether a charge more positive than 0 is stable isn't known, since that turns on an energy that this method can't give.", "These numbers aren't settled, and are only for information. With the Fermi level at the valence-band top, the formation energy came out at 5.71 eV at a charge of +4, 5.12 eV at +3 and 4.08 eV or less at 0. A bound isn't a run's energy, but that of the next charge with a weakly bound carrier added.", "O₂ is taken as no richer than at 1000 K and 1 bar, and all else is at 0 K. With the Fermi level less than 1.86 eV below the conduction-band bottom its energy is below zero, so it would form until it had pushed the Fermi level back. No growth is in equilibrium with so unstable a crystal. Its own atoms' chemical potentials are on average 0.05 eV higher than those that are used, and one element's may be many times that, which would shift the formation energies, but not the levels.", "Only the nearest neighbours are listed, so longer bonds may be left out. HSE06 often makes so wide a gap too narrow, by a few tenths of an eV or, in the widest, by over 2 eV, so levels may lie further from one edge or both than is given, and one just inside the true gap may be missed. The edges' error also passes into the formation energies of charged states, and of those with a shallow or localised carrier."]}, "run_times": {"this_property": ["Our DFT code, r²SCAN single point (12 atoms, 100 k-points): 6 s on 4 vCPUs (AMD EPYC).", "Our DFT code, HSE06 single point with band energies (12 atoms, 36 k-points, bands at 1 k-point): 17 s on 16 vCPUs (AMD EPYC).", "Our DFT code, r²SCAN single point with band energies (12 atoms, 180 k-points, bands at 4 k-points): 9 s on 4 vCPUs (AMD EPYC).", "Our DFT code, r²SCAN DFPT Γ-point phonons, permittivity and Born charges with their ground state (12 atoms, 100 k-points, further k-points of its own for the field's response): 24 s on 16 vCPUs (AMD EPYC).", "pydefect, finite-size charge corrections, 42 runs: 1 to 4 s each on 4 vCPUs, summing to 98 s.", "Its runs, timed or not, include those on the perfect crystal, and any on an element, but not those behind its hull of competing phases."]}}